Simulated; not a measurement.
{"formula": "Cu5Al2Si", "space_group": "I4/mmm", "property": "Bader charges", "method": {"name": "r²SCAN, with Bader's analysis of the density", "program": "our DFT code", "known_error": "In our tests on over 100 crystals, our DFT code's and VASP's mean charges of an element differed by 0.01 e in the median, and by about 0.3 e at most, in perchlorates, where our DFT code's match a calculation with all the electrons."}, "notes": ["Sites are numbered by element in the order of the structure's list, and are given only where an element's atoms differ by 0.05 e or more.", "A Bader charge is not an oxidation state: in a salt it's usually smaller, and in an alloy it also counts how the atoms share the space.", "Our own script averages the atoms' charges, and gives any maximum of the density on a bond between two like atoms of a non-metal or metalloid to those atoms.", "Electrons between the atoms, as in an electride, count as an atom's unless the density has a maximum there."], "structure": {"cell": {"a": 3.812, "c": 13.622}, "sites": [["Cu", "2a", 0, 0, 0], ["Cu", "8g", 0, 0.5, 0.1219], ["Al", "4e", 0, 0, 0.2481], ["Si", "2b", 0, 0, 0.5]], "relaxed_in": "r²SCAN", "starting_structure": "a calculated one from the Alexandria database"}, "values": {"mean_charges_e": {"Cu": -0.47, "Al": 1.21, "Si": -0.05}, "charges_of_unlike_sites_e": {"Cu1": 0.06, "Cu2": -0.61}, "mean_basin_volumes_Å3": {"Cu": 13.4, "Al": 8.9, "Si": 14.1}}, "ground_state": {"method": "r²SCAN", "program": "our DFT code", "energy_above_hull_meV_per_atom": 105, "magnetic_order": "none"}, "run_times": {"this_property": ["Our DFT code, r²SCAN single point with Bader charges (8 atoms, 972 k-points): 36 s on 4 vCPUs (Intel Xeon)."]}}